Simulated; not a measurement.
{"formula": "TiPdAg2", "space_group": "P4mm", "property": "magnetic moments under pressure", "method": {"name": "r²SCAN, from cells of slightly less and more volume with the shape and atoms relaxed, at 0 K", "program": "dft", "known_error": "In our tests of r²SCAN on three strongly magnetic metals, the net moment's fall with pressure was within 12% of the measured one in two of them, but three times too small in YFe₂, and in 29 crystals whose d ln m/d ln V was 1 or more, another meta-GGA found no magnetic order in half, and typically differed by a factor of two in the rest."}, "notes": ["The remaining notes are on the crystal's structure and ground state.", "r²SCAN can give a metal moments that are too large, or that the real one lacks, and can choose the wrong order."], "caution": "The crystal's structure or ground state is in some doubt; see the notes after the results.", "values": {"log_moment_slope_with_log_volume": 1.05, "hydrostatic_bulk_modulus_GPa": 120}, "structure": {"cell": {"a": 2.886, "c": 7.928}, "sites": [["Ti", "1a", 0, 0, 0], ["Pd", "1b", 0.5, 0.5, 0.2201], ["Ag", "1a", 0, 0, 0.4762], ["Ag", "1b", 0.5, 0.5, 0.7374]], "relaxed_in": "r²SCAN", "starting_structure": "a calculated one from the Alexandria database"}, "ground_state": {"method": "r²SCAN", "program": "dft", "energy_above_hull_meV_per_atom": 95, "magnetic_order": "antiferromagnetic", "kind_of_order_is_decided_in_this_method": false}, "notes_on_the_results": {"notes": ["With 2% less and more volume (steps of 0.02 in ln V), and the shape and atoms relaxed, in the same magnetic order, the pressure changes by +2.54 and −2.27 GPa, which is a bulk modulus of 120 GPa. Each 1% of volume changes a by 0.34% and c by 0.33%.", "The integral of the spin density's size, which is 0.24 μB per atom, changes by −2.07% when squeezed and by +2.13% when stretched, so d ln m/d ln V is 1.05.", "The remaining notes are on the crystal's structure and ground state.", "The magnetic order is undecided, since the lowest states are too close to rank with confidence."]}, "run_times": {"this_property": ["r²SCAN relaxation in a fixed cell, 7 runs (8 atoms, 676 k-points, spin-polarised): from 12 s (1 step) to 50 s (4 steps) on 16 vCPUs (Intel Xeon), summing to 3.7 min."]}}